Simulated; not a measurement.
{"formula": "SrSn2Se3", "space_group": "Immm", "property": "effective masses", "method": {"name": "r²SCAN+rVV10 without spin–orbit coupling or phonons, as the bare bands' conductivity masses, averaged over each edge's carriers at 300 K", "program": "The DFT code and BoltzTraP2 26.3.1", "known_error": "In our tests against HSE06 with spin–orbit coupling, r²SCAN's mean masses were 8% off for the electrons of 12 semiconductors and 13% off for the holes of nine, which were mostly too light."}, "notes": ["A carrier's mass is the harmonic mean over directions.", "The distance to the next band is the least at one k-point, among the states within 0.1 eV of the edge.", "Spin–orbit coupling on its heavy atoms can change the masses markedly.", "Coordinates of k are in the reciprocal axes of the conventional cell."], "caution": "The crystal's structure or ground state is in some doubt; see the notes after the results.", "structure": {"cell": {"a": 4.309, "b": 6.078, "c": 12.957}, "sites": [["Sr", "2a", 0, 0, 0], ["Sn", "4i", 0, 0, 0.3343], ["Se", "2d", 0.5, 0, 0.5], ["Se", "4j", 0.5, 0, 0.1714]], "relaxed_in": "r²SCAN+rVV10", "starting_structure": "a calculated one from the Alexandria database"}, "values": {"electron_mass_mₑ": 0.17, "electron_masses_by_direction_mₑ": {"along b": 0.069, "along a": 0.67, "along c": 0.68}, "electron_density_of_states_mass_mₑ": 0.52, "effective_density_of_conduction_states_at_300_K_per_cm3": 9.3e+18, "conduction_bottom_at": "zone-boundary point k = (0.5, 0.5, 0)", "distance_to_the_next_conduction_band_eV": 0.45, "hole_mass_mₑ": 0.17, "hole_masses_by_direction_mₑ": {"along b": 0.087, "along a": 0.3, "along c": 0.34}, "hole_density_of_states_mass_mₑ": 0.3, "effective_density_of_valence_states_at_300_K_per_cm3": 4.2e+18, "valence_top_at": "near k = (0, 0.56, 0)", "distance_to_the_next_valence_band_eV": 1.12}, "ground_state": {"method": "r²SCAN+rVV10", "program": "dft", "energy_above_hull_meV_per_atom": 56, "magnetic_order": "none"}, "notes_on_the_results": {"notes": ["The remaining notes are on the crystal's structure and ground state.", "At its size, the gap in r²SCAN+rVV10 is typically 20 to 40% too narrow, by our tests, and can be under half the real one."]}, "run_times": {"this_property": ["r²SCAN+rVV10 single point with band energies (6 atoms, 135 k-points, bands at 65 k-points): 13 s on 4 vCPUs (AMD EPYC).", "r²SCAN+rVV10 single point with band energies, 5 runs (6 atoms, 135 k-points): from 8 s to 13 s (both of those: bands at 320 k-points) on 16 vCPUs, summing to 51 s.", "BoltzTraP2, band interpolation and Boltzmann transport (6 atoms, 3 bands, 775 irreducible k-points): 28 s on 4 vCPUs (Intel Xeon).", "Together these used 16 vCPU-minutes."]}}